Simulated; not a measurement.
{"formula": "Mn3In2O8", "space_group": "C2/m", "property": "magnetic ground state among collinear orders", "method": {"name": "r²SCAN+U (U = 1.7 eV on Mn)", "program": "dft", "known_error": "On oxides and halides with a U in our tests, it told rightly whether a magnet has a net moment or is an antiferromagnet in 158 of 184, missed measured ordered moments by 0.3 μB on average, and gave an order to 10 of 11 that really have none. Its competing phases and elements may have used one too. Put on one zero, their energies agreed within 0.13 meV per atom in nine of ten, but about one magnetic run in fifty ended in another state."}, "notes": ["The moments are spins alone, and a site's is that within a sphere whose radius is about 0.4 of its atom's shortest bond.", "A label such as Mn1 counts that element's sites, in the structure's order.", "The polarisation is averaged over about 0.1 eV."], "caution": "Some of these results are doubtful; see the notes after them.", "values": {"magnetic_order": "ferrimagnetic", "kind_of_order_is_decided_in_this_method": false, "net_moment_μB_per_formula_unit": 3.0, "magnetisation_T": 0.24, "site_moments_μB": {"Mn1": -3.3, "Mn2": 3.03, "O3": -0.04}, "spin_polarisation_at_fermi_level_percent": 100, "whole_band_gap_of_the_insulating_spin_eV": 1.1, "list_of_orders": [{"order": "the ground state's order (spins opposed in none of the Mn2–Mn2 pairs at 2.88 Å, all of the Mn1–Mn2 pairs at 2.93 Å, all at 5.25 Å and none of the Mn2–Mn2 pairs at 5.33 Å)", "energy_meV_per_magnetic_atom": -6.0}, {"order": "spins opposed in none of the Mn2–Mn2 pairs at 2.88 Å, all of the Mn1–Mn2 pairs at 2.93 Å, none at 5.25 Å and all of the Mn2–Mn2 pairs at 5.33 Å", "energy_meV_per_magnetic_atom": -5.3}, {"order": "parallel spins", "energy_meV_per_magnetic_atom": 0}, {"order": "spins opposed in all of the Mn2–Mn2 pairs at 2.88 Å, all of the Mn1–Mn2 pairs at 2.93 Å, half at 5.25 Å and half of the Mn2–Mn2 pairs at 5.33 Å", "energy_meV_per_magnetic_atom": 11.3}]}, "structure": {"cell": {"a": 10.628, "b": 6.017, "c": 4.926, "beta": 109.64}, "sites": [["Mn", "2a", 0, 0, 0], ["Mn", "4h", 0, 0.2572, 0.5], ["In", "4i", 0.2789, 0, 0.847], ["O", "4i", 0.1004, 0, 0.3999], ["O", "4i", 0.4007, 0, 0.592], ["O", "8j", 0.1195, 0.228, 0.8826]], "relaxed_in": "r²SCAN+U (U = 1.7 eV on Mn)", "starting_structure": "a calculated one from the Alexandria database"}, "ground_state": {"method": "r²SCAN+U", "program": "dft", "energy_above_hull_meV_per_atom": 60}, "notes_on_the_results": {"notes": ["A second start reached a lower form with another magnetic state, so the kind of order isn't decided.", "By their coarse meshes of k-points, the list's energies can be several meV off.", "Started from a learned potential's guess instead, DFT relaxes the crystal into another form, with space group C2/m and 12.04 Å³ per atom, which is 20 meV per atom lower, and which the energy above the hull doesn't count. That form is antiferromagnetic, with moments of up to 3.33 μB within atomic spheres.", "The magnetic order is undecided, since the lowest states are too close to rank with confidence. One of them has opposed spins and no net moment, and the values are for another. Spins are opposed in all of the Mn1–Mn2 pairs at 2.91 Å and in none of the Mn2–Mn2 pairs at 2.92 Å.", "This is the lowest state found from 15 collinear starts. The list's distances and energies, per Mn, are from rougher runs with fewer k-points, on the structure relaxed from parallel spins. With the two compared states relaxed and with the full k-points, this state lies 8.0 meV per Mn below parallel spins. The list leaves out further states, from +0.5 up.", "The electrons with a U may settle in several states, and this is the lowest that a search found in this cell.", "It is a half-metal, with its gap in the minority spin.", "The crystal comes out as a metal with its U, which suits insulators: a U favours moments, and an order of charges or orbitals that would open a gap can be missed."]}}